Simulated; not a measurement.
{"formula": "AuTeI", "space_group": "P2_1/c", "property": "electric field gradients and quadrupole couplings", "method": {"name": "r²SCAN+rVV10", "program": "dft", "known_error": "These runs use's own PAW data, which differ from the ground state's."}, "notes": ["The gradients are for atoms at rest. Vzz is the tensor's principal value of largest size. A coupling is the size of eQVzz/h, for the isotope's tabulated quadrupole moment Q (Stone, IAEA, INDC(NDS)-0833, 2021).", "Spin–orbit coupling is left out, which can move the gradients at and beside Au, Te and I. In our tests it moved some heavy elements' by next to nothing, and Bi's in Bi₂Se₃ by over half.", "The remaining notes are on the crystal's structure and ground state.", "With spin–orbit coupling a gap in r²SCAN+rVV10 is usually too narrow, so it needn't be nearer the real one than the gap without."], "caution": "The crystal's structure or ground state is in some doubt; see the notes after the results.", "structure": {"cell": {"a": 7.282, "b": 7.672, "c": 7.309, "beta": 105.5}, "sites": [["Au", "4e", 0.0312, 0.1372, 0.2663], ["Te", "4e", 0.1764, 0.634, 0.9862], ["I", "4e", 0.3214, 0.0899, 0.1063]], "relaxed_in": "r²SCAN+rVV10", "starting_structure": "a measured one from the Crystallography Open Database"}, "values": {"sites": {"Au": {"Vzz_1e21_V_per_m2": 19.6, "asymmetry": 0.28, "Vzz_axis": "at 83° to its shortest bond (to Te)", "isotope": "197Au", "quadrupole_coupling_size_MHz": 259, "highest_NQR_line_MHz": 131}, "Te": {"Vzz_1e21_V_per_m2": -34.4, "asymmetry": 0.3}, "I": {"Vzz_1e21_V_per_m2": 57.2, "asymmetry": 0.16, "isotope": "127I", "quadrupole_coupling_size_MHz": 952, "highest_NQR_line_MHz": 284}}}, "ground_state": {"method": "r²SCAN+rVV10", "program": "dft", "energy_above_hull_meV_per_atom": 0, "magnetic_order": "none"}, "notes_on_the_results": {"notes": ["By Löwdin's projections in the DFT code, Au's d orbitals hold 9.58 electrons, and dxy + dx²−y² − (dxz + dyz)/2 − dz² is −0.29, with z along the axis of Vzz. These counts move charge from anions to cations, so they compare only between sites with like neighbours, and to about 0.03 electron. A positive imbalance makes Vzz more positive, but uneven p orbitals, which aren't counted, often outweigh it.", "The gradient at Au is less sure than the known error says. Those of linear gold(I) were 11 to 38% too small, and those of square-planar gold(III) up to 1.9 mm/s off, most of all where the measured one is near zero.", "The remaining notes are on the crystal's structure and ground state.", "In our tests on compounds of Rh, Ir, Pd, Pt or Au with oxygen or a halogen, so narrow a gap in r²SCAN+rVV10 was typically 45 to 65% narrower than HSE06's, which may itself be too wide."]}, "run_times": {"this_property": ["r²SCAN+rVV10 single point with electric field gradients (12 atoms, 5×5×5 k-mesh): 27 s on 4 vCPUs (Intel Xeon).", "r²SCAN+rVV10 single point (12 atoms, 5×5×5 k-mesh): 19 s on 16 vCPUs (AMD EPYC).", "Together these used 6.9 vCPU-minutes."]}}